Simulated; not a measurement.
{"formula": "VAu4", "space_group": "I4/m", "property": "Bader charges", "method": {"name": "r²SCAN, with Bader's analysis of the density", "program": "our DFT code", "known_error": "In our tests on over 100 crystals, our DFT code's and VASP's mean charges of an element differed by 0.01 e in the median, and by about 0.3 e at most, in perchlorates, where our DFT code's match a calculation with all the electrons."}, "notes": ["A Bader charge is not an oxidation state: in a salt it's usually smaller, and in an alloy it also counts how the atoms share the space.", "Our own script averages the atoms' charges, and gives any maximum of the density on a bond between two like atoms of a non-metal or metalloid to those atoms.", "Electrons between the atoms, as in an electride, count as an atom's unless the density has a maximum there.", "The values leave out spin–orbit coupling.", "The remaining notes are on the crystal's structure and ground state.", "r²SCAN can give a metal moments that are too large, or that the real one lacks, and can choose the wrong order."], "caution": "The crystal's structure or ground state is in some doubt; see the notes after the results.", "structure": {"cell": {"a": 6.528, "c": 3.997}, "sites": [["V", "2a", 0, 0, 0], ["Au", "8h", 0.2052, 0.3971, 0]], "relaxed_in": "r²SCAN", "starting_structure": "a calculated one from the Materials Project"}, "values": {"mean_charges_e": {"V": 1.28, "Au": -0.32}, "mean_basin_volumes_Å3": {"V": 10.7, "Au": 18.6}}, "ground_state": {"method": "r²SCAN", "program": "our DFT code", "energy_above_hull_meV_per_atom": 17, "magnetic_order": "antiferromagnetic"}, "notes_on_the_results": {"notes": ["The remaining notes are on the crystal's structure and ground state.", "In its magnetic order, a distortion strains the crystal by up to 0.4%, which is averaged out in the structure that is given."]}, "run_times": {"this_property": ["Our DFT code, r²SCAN single point with Bader charges (10 atoms, 630 k-points, spin-polarised): 95 s on 16 vCPUs (Intel Xeon)."]}}